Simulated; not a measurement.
{"formula": "Cs2In2(Te4O10)(TeO3)2", "space_group": "P-1", "property": "the gap in a hybrid that is tuned to an exact condition in this crystal", "method": {"name": "an optimally tuned hybrid, starting from the crystal as relaxed in r²SCAN", "program": "Our DFT code; Quantum ESPRESSO 7.5 and the patched development version 8.0dev_s227 for the tuning; Wannier90 4.0.3", "run_in": "an optimally tuned hybrid with spin–orbit coupling", "in_general": "It is a PBE-based variant of Wing et al.'s hybrid (arXiv:2012.03278). Exact exchange has a share 1/ε∞ at long range. At short range it is tuned until removing an electron from a valence Wannier function costs its level's depth. Elements beyond Ni bring spin–orbit coupling. On 16 simple solids' measured cells, ours missed measured gaps by 0.13 eV on average, 0.4 at worst, allowing for omitted zero-point motion. Quantum ESPRESSO gives the energies, Wannier90 the function, pydefect the images' term and our DFT code the bands. Our own scripts find the share and the function's level and spread, and take spin–orbit coupling and off-mesh edges from a simpler hybrid.", "caveats": ["With r²SCAN's permittivity in place of a hybrid's, this version's gaps lay 0.1 eV under the published method's on average in 16 solids, and 0.3 eV under at most."]}, "notes": ["The crystal as relaxed in r²SCAN was calculated, with no atom moved, in a hybrid based on PBE whose share of exact exchange changes smoothly with the distance between electrons, from one value to another, and is half-way at 1.3 Å. That distance, set by a range parameter of 0.2 per bohr, is held fixed. Quantum ESPRESSO and Wannier90 tuned the share, and our DFT code gave the bands.", "Its formula, as written here, counts as 2 formula units."], "values": {"band_gap_by_the_optimally_tuned_hybrid_in_eV": 5.22, "excess_of_the_least_direct_gap_over_the_band_gap_by_the_optimally_tuned_hybrid_in_eV": 0.06, "tuned_share_of_exact_exchange_at_short_range_in_%": 24.4, "spread_of_the_Wannier_function_that_it's_tuned_on_in_Å²": 1.09}, "structure": {"cell": {"a": 5.831, "b": 7.849, "c": 11.349, "alpha": 79.27, "beta": 89.44, "gamma": 70.03}, "sites": [["Cs", "2i", 0.1743, 0.6128, 0.3385], ["In", "1a", 0, 0, 0], ["In", "1f", 0.5, 0, 0.5], ["Te", "2i", 0.0721, 0.8276, 0.6524], ["Te", "2i", 0.2191, 0.5136, 0.9206], ["Te", "2i", 0.4856, 0.0227, 0.1655], ["O", "2i", 0.1108, 0.4708, 0.1016], ["O", "2i", 0.1683, 0.222, 0.4278], ["O", "2i", 0.1724, 0.7611, 0.9194], ["O", "2i", 0.2278, 0.5778, 0.7341], ["O", "2i", 0.2413, 0.127, 0.9025], ["O", "2i", 0.2761, 0.8928, 0.1477], ["O", "2i", 0.2884, 0.8168, 0.5296], ["O", "2i", 0.4076, 0.0775, 0.6733]], "relaxed_in": "r²SCAN", "starting_structure": "a measured one from the Crystallography Open Database"}, "notes_on_the_results": {"notes": ["At long range the share is 28.5%, the inverse of the electronic permittivity, which by perturbation theory in r²SCAN is 3.51, the mean of the principal values 3.14, 3.56 and 3.84.", "The share at short range was tuned on a Wannier function of the topmost isolated valence bands (27 per formula unit). Of the functions nearest to O, which make up 100% of the levels near the valence top, it had the highest mean level in a first trial. Its centre is at O, and its spread is 1.09 Å².", "In exact theory, taking an electron out of the highest filled level costs just that level's depth. A solid's bands are too spread out to show whether a hybrid obeys this, so it is asked of the function. In a cell of 52 atoms, with 0.58 eV added for the hole's periodic images, taking the electron out cost 0.02 eV more than the depth at a share of 24%, and 0.29 eV less than the depth at a share of 31%. A straight line through those gives the tuned share, 24.4%. An error of a tenth in the images' term would move that by 1.3 points.", "Band gap in the tuned hybrid, with spin–orbit coupling: 5.22 eV, indirect, from a point near k = (0.22, 0.54, 0.47) to a point near k = (0.5, 0.31, 0.31). The least direct gap is 5.28 eV, at a point near k = (0.43, 0.62, 0.54). Without the coupling the band gap is 5.24 eV. The change that the coupling makes was found on a coarser k-mesh. Here k is in the reciprocal axes of the conventional cell."]}, "run_times": {"this_calculation": ["Our DFT code, r²SCAN DFPT permittivity and Born charges with their ground state (26 atoms, 24 k-points, further k-points of its own for the field's response): 42 s on 16 vCPUs (Intel Xeon).", "pydefect, image-charge correction: 2 s on 4 vCPUs (AMD EPYC).", "Our DFT code, PBE-based global hybrid single point with band energies, 2 runs (26 atoms): 3.5 min (8 k-points, bands at 7 k-points) and 3.7 min (18 k-points, bands at 9 k-points) on 16 vCPUs.", "Our DFT code, range-separated hybrid single point, 2 runs (26 atoms): 1.9 min (8 k-points) and 2.4 min (18 k-points) on 16 vCPUs (AMD EPYC).", "Our DFT code, r²SCAN+SOC single point with band energies (26 atoms, 18 k-points, with a search for the band edges over many further k-points): 69 s on 16 vCPUs (AMD EPYC).", "Our DFT code, PBE-based global hybrid+SOC single point with band energies (26 atoms, 8 k-points, bands at 5 k-points): 37 min on 32 vCPUs (AMD EPYC)."]}}